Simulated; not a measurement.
{"formula": "CsKCeF6", "space_group": "P-31c", "property": "Bader charges", "method": {"name": "r²SCAN, with Bader's analysis of the density", "program": "our DFT code", "known_error": "In our tests on over 100 crystals, our DFT code's and VASP's mean charges of an element differed by 0.01 e in the median, and by about 0.3 e at most, in perchlorates, where our DFT code's match a calculation with all the electrons."}, "notes": ["A Bader charge is not an oxidation state: in a salt it's usually smaller, and in an alloy it also counts how the atoms share the space.", "Our own script averages the atoms' charges, and gives any maximum of the density on a bond between two like atoms of a non-metal or metalloid to those atoms.", "The remaining notes are on the crystal's structure and ground state.", "The gap of a halide in r²SCAN is typically 25 to 35% too narrow, by our tests."], "structure": {"cell": {"a": 6.671, "c": 11.44}, "sites": [["Cs", "2b", 0, 0, 0], ["K", "2c", "1/3", "2/3", 0.25], ["Ce", "2d", "2/3", "1/3", 0.25], ["F", "12i", 0.053, 0.4011, 0.6475]], "relaxed_in": "r²SCAN", "starting_structure": "a calculated one from the Alexandria database"}, "values": {"mean_charges_e": {"Cs": 0.95, "K": 0.91, "Ce": 2.61, "F": -0.74}, "mean_basin_volumes_Å3": {"Cs": 38.3, "K": 20.2, "Ce": 16.0, "F": 18.9}}, "ground_state": {"method": "r²SCAN", "program": "our DFT code", "energy_above_hull_meV_per_atom": 56, "magnetic_order": "none"}, "notes_on_the_results": {"notes": ["The basins leave out 15% of the cell, where the density is under 0.001 electrons per bohr³."]}, "run_times": {"this_property": ["Our DFT code, r²SCAN single point with Bader charges (18 atoms, 144 k-points): 89 s on 4 vCPUs (Intel Xeon)."]}}